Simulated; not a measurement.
{"formula": "Li2SnSe3", "space_group": "Cc", "property": "point defect", "of": {"defect": "Mn on Sn's site"}, "method": {"name": "r²SCAN+rVV10 supercell at one k-point, searched from several starting structures in PBEsol, corrected for its size, and set against HSE06's band edges", "program": "VASP 6.6.1, with our DFT code for the band edges and the permittivity, and pydefect 0.10.1 for the correction", "known_error": "Twenty-nine levels of Ti to Cu, nearly all in tetrahedral semiconductors, were 0.2 eV from measured ones on average, but both in gaps of over 3.5 eV were 0.8 too high; formation energies were 0.5 eV off for Schottky and Frenkel pairs, nearly all in halides, and a like calculation of neutral oxygen vacancies was 0.8 eV off."}, "notes": ["Charges from +3 to −3 were calculated, in a supercell of 48 atoms whose images lie 10.6 Å apart. There, at one mean-value k-point, away from Γ, VASP relaxed 42 defect structures with PBEsol, and then, with r²SCAN+rVV10, the best at each charge that the defect held. A relaxation stops, often at its first step in the second functional, once it is predicted to gain under 4 meV more in the first or 8 meV in the second, and that gain is counted. One that runs out of steps may have up to 50 meV left. The size correction (after Kumagai and Oba) uses a static permittivity of 7.1 to 9.6 by axis.", "Only the nearest neighbours are listed, so longer bonds may be left out.", "The remaining notes are on the crystal's structure and ground state.", "The gap in r²SCAN+rVV10 is typically 20 to 30% too narrow, by our tests."], "caution": "Some of these results are doubtful; see the notes after them.", "structure": {"cell": {"a": 12.522, "b": 7.21, "c": 7.826, "beta": 120.98}, "sites": [["Li", "4a", 0, 0.0658, 0], ["Li", "4a", 0.1739, 0.4123, 0.5264], ["Sn", "4a", 0.3172, 0.0852, -0.0068], ["Se", "4a", 0.1235, 0.0972, 0.3746], ["Se", "4a", 0.2921, 0.4174, 0.897], ["Se", "4a", 0.4575, 0.0797, 0.3828]], "relaxed_in": "r²SCAN+rVV10", "starting_structure": "a measured one from the Crystallography Open Database"}, "values": {"stable_charges": null, "transition_levels": null, "formation_energy_with_fermi_level_at_valence_band_top_eV": null, "formation_energy_with_fermi_level_in_mid_gap_eV": null}, "ground_state": {"method": "r²SCAN+rVV10", "program": "our DFT code", "energy_above_hull_meV_per_atom": 0, "magnetic_order": "none"}, "notes_on_the_results": {"notes": ["The band edges are HSE06's, by our DFT code, 2.2 eV apart. Aligned by the mean electrostatic potential, HSE06's valence-band top lies 0.32 eV below r²SCAN+rVV10's, and its conduction-band bottom 0.21 eV above r²SCAN+rVV10's, whose gap is 1.68 eV with the supercell's settings. These values leave out spin–orbit coupling, which narrows the ground state's gap by 0.07 eV. Unless it is said below, a deep level stays put while those edges move, so its depth changes by that edge's shift.", "The defect's levels aren't settled, since at a charge of +2 the whole cell rearranged. Started from the same rearrangement, the perfect supercell gains nothing that matters in PBEsol, so the rearrangement is the defect's own, and reaches too far for this cell.", "The study goes on without counting those runs of the defect, so none of the numbers below is settled. That leaves no calculated state at a charge of +2, though one there may be stable. It may lie far lower, so any formation energy below may be far too high, and any charge beyond those that were calculated is a guess. As the Fermi level rises through the gap, the defect's charge goes from +1 to 0, then −1, then −2. (+1/0) lies 0.35 eV above the valence-band top and 1.85 eV below the conduction-band bottom. (0/−1) lies 0.97 eV above the valence-band top and 1.24 eV below the conduction-band bottom. (−1/−2) lies 1.83 eV above the valence-band top and 0.38 eV below the conduction-band bottom.", "At a charge of +1, with two unpaired electrons and 80% of the atoms' spin on one Mn, it has 4 Se at 2.22 to 2.35 Å, where Sn had 4 Se at 2.48 to 2.62 Å. At a charge of 0, with three unpaired electrons and 87% of the atoms' spin on one Mn, it has 4 Se at 2.29 to 2.43 Å, where Sn had 4 Se at 2.48 to 2.62 Å. At a charge of −1, with four unpaired electrons and 94% of the atoms' spin on one Mn, it has 4 Se at 2.36 to 2.53 Å, where Sn had 4 Se at 2.48 to 2.62 Å. At a charge of −2, with five unpaired electrons and 97% of the atoms' spin on one Mn, it has 4 Se at 2.46 to 2.62 Å, where Sn had 4 Se at 2.48 to 2.62 Å.", "Formation energy, not settled: 1.33 eV with the Fermi level in mid-gap (1.11 eV at the valence-band top and −0.15 eV at the conduction-band bottom), under the conditions of growth that favour the defect most, with chemical potentials, counted from the elements at 0 K, of −1.67 eV for Mn and −1.02 eV for Sn, in equilibrium with solid Li₄SnSe₄ from the Materials Project and solid MnSe₂ (structure by analogy). Where the energy is below zero, the defect would form until it had moved the Fermi level.", "At a charge of 0 the defect can capture an electron from the conduction-band bottom, which frees 1.24 eV. Its luminescence isn't settled, since its levels aren't, so these numbers are only for information. The atoms then move, by 4.6 amu^½ Å in mass-weighted distance, and give 0.46 eV to phonons, so the emission peaks at 0.78 eV. Of that relaxation, 0.12 eV is the correction for the cell's size, mostly for the ions' polarisation beyond it. The motion and its forces are only those within the cell. By the forces that set off that motion, the phonons' mean energy is 28 meV, and so the Huang–Rhys factor is 16. That makes the band 0.27 eV wide at half its height in the cold, and 0.38 eV at 300 K. The two states' parabolas cross 0.33 eV up, which is the classical barrier to capture without light. Any error in HSE06's gap passes into these energies.", "At a charge of +3 and +2 at least one starting structure didn't settle, or rearranged the whole cell, and is left out. Where Mn has a partly filled d or f shell, its levels are less sure, since r²SCAN misplaces such a shell. At a charge of +3 a state with four unpaired electrons lay lowest in PBEsol, but had some of its charge in a band. So the one that was kept, with no unpaired electrons, may be an excited state, and that charge more stable than it seems.", "These further numbers aren't settled. A state at a charge of +2 isn't counted, since the whole cell rearranged. If it is counted, then by r²SCAN+rVV10's own states, at +3, +2, +1, 0, −1, −2 and −3, (+2/+1) lies 0.26 eV above the valence-band top."]}, "run_times": {"this_property": ["Our DFT code, r²SCAN single point, 2 runs (12 atoms): 12 s (36 k-points) and 18 s (5×5×5 k-mesh) on 4 vCPUs (AMD EPYC 9R45).", "Our DFT code, r²SCAN single point with band energies, 3 runs (12 atoms): from 23 s (36 k-points, bands at 5 k-points) to 43 s (36 k-points, bands at 75 k-points) on 4 vCPUs (Intel Xeon), summing to 99 s.", "Our DFT code, HSE06 single point (12 atoms, 36 k-points): 84 s on 16 vCPUs (Intel Xeon).", "Our DFT code, r²SCAN DFPT Γ-point phonons, permittivity and Born charges with their ground state (12 atoms, 48 k-points, further k-points of its own for the field's response): 95 s on 16 vCPUs (AMD EPYC).", "pydefect, finite-size charge corrections, 47 runs: 1 to 2 s each on 4 vCPUs (AMD EPYC), summing to 60 s.", "Its runs, timed or not, include those on the perfect crystal, and any on an element, but not those behind its hull of competing phases."]}}